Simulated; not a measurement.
{"formula": "RhPSe", "space_group": "P2_13", "property": "band gap", "method": {"name": "HSE06, without phonons or spin–orbit coupling, but for the values that name the coupling", "program": "dft", "known_error": "In our tests on 13 compounds of Ru, Rh or Os without moments, to which it gave under 2.3 eV, HSE06's gap was always wider than the measured one, by 0.35 eV on average."}, "notes": ["HSE06's band edges were sought on its k-mesh, at points where the ground state's bands lie at or near their edges, and where its own levels pointed to a narrower gap. So a place that symmetry doesn't fix is usually taken from those bands, and is only rough.", "Coordinates of k are in the reciprocal axes of the conventional cell.", "The remaining notes are on the crystal's structure and ground state.", "A real form can lie above another if it is made at high pressure or temperature. DFT can also misrank two forms, as r²SCAN puts rutile above anatase, and hcp Co above bcc."], "values": {"band_gap_eV": 1.85, "gap_type": "indirect", "valence_top_at": "near k = (0.4, 0.4, 0)", "conduction_bottom_at": "near k = (0.43, 0.43, 0.43)", "least_direct_gap_eV": 2.11, "least_direct_gap_at": "near k = (0.39, 0.01, 0.32)", "band_gap_with_spin_orbit_eV": 1.82}, "structure": {"cell": {"a": 5.827}, "sites": [["Rh", "4a", 0.0138, 0.0138, 0.0138], ["P", "4a", 0.6136, 0.6136, 0.6136], ["Se", "4a", 0.3849, 0.3849, 0.3849]], "relaxed_in": "r²SCAN", "starting_structure": "a calculated one from the Materials Project"}, "ground_state": {"method": "r²SCAN", "program": "dft", "energy_above_hull_meV_per_atom": 20, "band_gap_eV": 1.37, "magnetic_order": "none"}, "notes_on_the_results": {"notes": ["The gap with spin–orbit coupling is HSE06's, less the 0.03 eV that the coupling takes from the gap in r²SCAN on this structure.", "The remaining notes are on the crystal's structure and ground state.", "The crystal lies 20 meV per atom above another structure of this formula, one from Alexandria in space group Pca2_1."]}, "run_times": {"this_property": ["HSE06 single point with band energies (12 atoms, 5×5×5 k-mesh, bands at 3 k-points): 90 s on 16 vCPUs (Intel Xeon).", "r²SCAN+SOC single point with band energies (12 atoms, 54 k-points, with a search for the band edges): 5.1 min on 16 vCPUs (Intel Xeon).", "Together these used 1.8 vCPU-hours.", "Of these, the runs added for a study of the band edges with spin–orbit coupling used 81 vCPU-minutes."]}}